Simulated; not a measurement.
{"case": "Cu as an interstitial at the interface of In₀.₅Al₀.₅As on In₀.₅Ga₀.₅As(001)", "method": "The results below are calculated by density functional theory, and not measured. Each follows the name of its functional. The learned potential PET-MAD relaxed 92 starting structures. From its lowest, the roomiest holes and displacements of the best, r²SCAN in our DFT code (PAW, 500 eV, Gaussian smearing of 0.1 eV) relaxed 38 to 0.02 eV/Å on a shifted 3×3 k-mesh, and gave the listed sites' values on 7×7. The cell keeps the clean superlattice's size. HSE06, also in our DFT code, ran on the whole cell at r²SCAN's structures. Its value is its difference from r²SCAN on 2×2, added to r²SCAN's. Taking that on 2×2 with another shift instead moves the energies and shifts that are given by up to 0.01 eV. Band edges are the bulk crystal's in the same functional, placed in the cell by the potential at its atoms. For the lower density, only each region's lowest site, and any undistorted rival of a distorted one, were relaxed again by r²SCAN in a wider cell, with spin where they had it and values on 4×4. The meshes leave a change of under about 0.03 eV between the densities unresolved. A site has spin only where a moment is given. Nothing has spin–orbit coupling.", "check_against_measurements": "Eight partition energies, of B, P and As between Si or Ge and SiGe and of Be and Zn at junctions on GaAs and InP, were compared with values worked out from measured concentrations, after scaling to the measured alloy where that differed. r²SCAN had the preferred side right in all eight and missed them by 0.05 eV (root mean square), and HSE06 by 0.07 eV, against 0.12 eV for guessing no preference. Arsenic was tested only against Ge, and the values on Si are means over two ordered alloys, of which that with 25% Ge gave P no preference. No measurement tested the segregation energies to the interface itself, the shifts, the offsets, any interstitial, any other dopant or host, or any other sort of junction.", "numerical_checks": "In 13 cases at such junctions, r²SCAN single points in VASP came within 0.02 eV of our DFT code's for one segregation energy each and any shift, and a finer k-mesh moved those by up to 0.02 eV. A longer search found no lower site for that energy. In eight more, with Li, Na, Cu, Br, Tl, Pb, Sc and Cd, r²SCAN in VASP came within 0.03 eV.", "limits": "This is one ordered interface at 0 K, with one dopant atom in each cell. It has no steps, dislocations, vacancies, clusters or second phases, which can dominate a real sample, and nothing tests whether so much of the dopant would dissolve.", "interface": "Calculated figures here are r²SCAN's, unless another method is named. The cell is a coherent (001) superlattice of 29 Å of In₀.₅Ga₀.₅As and 29 Å of In₀.₅Al₀.₅As, in the zinc-blende structure, at r²SCAN's lattice constant of In₀.₅Ga₀.₅As (a = 5.890 Å). The In₀.₅Al₀.₅As is stretched by 0.1% in the plane. The In₀.₅Ga₀.₅As is an ordered stand-in for the random alloy, in which every As has two In and two Ga neighbours. Its cations have the CuAu order, along an axis in the interface's plane. The In₀.₅Al₀.₅As is an ordered stand-in for the random alloy, in which every As has two In and two Al neighbours. Its cations have the CuAu order, along an axis in the interface's plane. The two crystals share a plane of As at each interface, which is counted with the crystal below it. The atoms and the period were relaxed in r²SCAN from the ideal lattice's sites. No intermixed or stepped interface was tried, and there are no dislocations.", "definitions": "The segregation energy is that of the cell with Cu on the lowest site found at the interface, less that with it on the lowest found in one side's interior, both as an interstitial. It is negative where the dopant prefers the interface, which reaches from about 3.7 Å under the boundary to 3.7 Å over it. The boundary is the height at which In₀.₅Ga₀.₅As, below, meets In₀.₅Al₀.₅As. The energies in sites count from that lowest site at the interface. Every cell is neutral and has one dopant, so in an interior too the dopants form a sheet. Its carriers can pass to the other side, 1 to 2 nm away, so that reference isn't a bulk crystal's at a set Fermi level. The shift is the rise that the dopant gives to the bands of In₀.₅Al₀.₅As against those of In₀.₅Ga₀.₅As, from the electrostatic potential at each side's deep atoms, followed along its slope to the boundary. Only one of the cell's two interfaces is doped. An offset is the edge of In₀.₅Al₀.₅As less that of In₀.₅Ga₀.₅As. It wasn't tried in place of In, Ga, As or Al, where it may lie lower.", "dopant_density_in_1e14_per_cm2": 1.44, "segregation_energy_eV": {"from the interior of In₀.₅Ga₀.₅As": {"r2SCAN": 0.06, "HSE06": 0.1}, "from the interior of In₀.₅Al₀.₅As": {"r2SCAN": -0.02, "HSE06": -0.01}}, "band_offset_shift_eV": {"r2SCAN": null, "HSE06": null}, "lowest_site_at_the_interface": {"relaxed_in": "r2SCAN", "place": "the interface", "sort": "as an interstitial", "height_over_the_boundary_A": 4.4, "neighbours": "4 As at 2.50 to 2.51 Å, 4 Al at 2.93 to 2.96 Å and 2 In at 3.00 to 3.02 Å"}, "partition_energy_eV": {"inside In₀.₅Al₀.₅As less inside In₀.₅Ga₀.₅As": {"r2SCAN": 0.08, "HSE06": 0.11}}, "band_offsets_eV": {"r2SCAN": {"clean": {"valence": -0.21, "conduction": 0.67}}, "HSE06": {"clean": {"valence": -0.21, "conduction": 0.61}}}, "at_a_lower_density_in_r2SCAN": {"dopant_density_in_1e14_per_cm2": 0.72, "segregation_energy_eV": {"from the interior of In₀.₅Ga₀.₅As": -0.01, "from the interior of In₀.₅Al₀.₅As": -0.03}, "band_offset_shift_eV": null, "neighbours_at_the_interface": "4 As at 2.51 to 2.53 Å, 4 Al at 2.95 to 2.98 Å and 2 In at 3.00 Å"}, "sites": [{"relaxed_in": "r2SCAN", "place": "the interior of In₀.₅Ga₀.₅As", "sort": "as an interstitial", "height_over_the_boundary_A": -16.2, "neighbours": "4 As at 2.63 to 2.64 Å, 2 Ga at 2.94 to 2.95 Å and 4 In at 2.98 to 2.99 Å", "counts_as_the_interface": false, "energy_eV": {"r2SCAN": -0.06, "HSE06": -0.1}}, {"relaxed_in": "r2SCAN", "place": "the interface", "sort": "as an interstitial", "height_over_the_boundary_A": -1.5, "neighbours": "4 As at 2.58 to 2.70 Å, 2 Ga at 2.94 to 2.96 Å and 4 In at 2.95 to 3.01 Å", "counts_as_the_interface": true, "energy_eV": {"r2SCAN": 0.08}, "band_offset_shift_eV": {"r2SCAN": null}}, {"relaxed_in": "r2SCAN", "place": "the interface", "sort": "as an interstitial", "height_over_the_boundary_A": 1.4, "neighbours": "4 As at 2.59 to 2.70 Å, 2 Al at 2.91 Å and 4 In at 2.97 to 3.01 Å", "counts_as_the_interface": true, "energy_eV": {"r2SCAN": 0.0, "HSE06": -0.04}, "band_offset_shift_eV": {"r2SCAN": null, "HSE06": null}}, {"relaxed_in": "r2SCAN", "place": "the interface", "sort": "as an interstitial", "height_over_the_boundary_A": 1.6, "neighbours": "4 As at 2.48 to 2.54 Å, 3 Al at 2.86 to 2.95 Å and 2 In at 3.00 to 3.02 Å", "counts_as_the_interface": true, "energy_eV": {"r2SCAN": 0.01}, "band_offset_shift_eV": {"r2SCAN": null}}, {"relaxed_in": "r2SCAN", "place": "the interface", "sort": "as an interstitial", "height_over_the_boundary_A": 4.4, "neighbours": "4 As at 2.50 to 2.51 Å, 4 Al at 2.93 to 2.96 Å and 2 In at 3.00 to 3.02 Å", "counts_as_the_interface": true, "energy_eV": {"r2SCAN": 0.0, "HSE06": 0.0}, "band_offset_shift_eV": {"r2SCAN": null, "HSE06": null}}, {"relaxed_in": "r2SCAN", "place": "the interior of In₀.₅Al₀.₅As", "sort": "as an interstitial", "height_over_the_boundary_A": 13.2, "neighbours": "4 As at 2.51 Å, 4 Al at 2.93 to 2.95 Å and 2 In at 3.01 Å", "counts_as_the_interface": false, "energy_eV": {"r2SCAN": 0.02, "HSE06": 0.01}}, {"relaxed_in": "r2SCAN", "place": "the interior of In₀.₅Al₀.₅As", "sort": "as an interstitial", "height_over_the_boundary_A": 16.2, "neighbours": "4 As at 2.51 Å, 4 Al at 2.93 to 2.95 Å and 2 In at 3.01 Å", "counts_as_the_interface": false, "energy_eV": {"r2SCAN": 0.02}}], "change_in_an_electrons_potential_energy": {"about": "In r²SCAN, with the dopant on that lowest site: the median over the other atoms in slices of 4 Å, against the deep atoms of In₀.₅Ga₀.₅As.", "height_over_the_boundary_A": [-26, -22, -18, -14, -10, -6, -2, 1, 6, 10, 14, 18, 22, 26, 29], "eV": [-0.01, 0.02, 0.02, 0.01, -0.03, -0.12, -0.22, -0.38, -0.47, -0.35, -0.26, -0.2, -0.13, -0.07, -0.03]}, "why_null": ["For r²SCAN's shift, HSE06's shift, the lower density's shift and a shift in sites: the doped cell has a partly filled band or bent bands, so that the shift depends on where it's read."], "structures": {"about": "Cartesian positions in Å, both relaxed in r²SCAN. The doped one has the lowest site at the interface, and began from PET-MAD's relaxed structure. Atoms count from 1.", "cell": [[8.3297, 0.0, 0.0], [0.0, 8.3297, 0.0], [0.0, 0.0, 58.8056]], "boundary_z": 28.64, "clean": ["In -0.001 0.000 0.704", "In 4.164 4.165 0.704", "Ga 4.164 0.000 0.711", "Ga -0.001 4.165 0.711", "As 2.163 -0.084 2.178", "As 6.328 4.081 2.178", "As 6.165 0.085 2.178", "As 2.000 4.249 2.178", "In 2.082 2.082 3.646", "In 6.247 6.247 3.646", "Ga 2.082 6.247 3.648", "Ga 6.247 2.082 3.648", "As 4.247 1.999 5.118", "As 0.082 6.164 5.118", "As 4.082 6.330 5.118", "As -0.083 2.166 5.118", "In -0.001 0.000 6.588", "In 4.164 4.165 6.588", "Ga 4.164 0.000 6.588", "Ga -0.001 4.165 6.588", "As 2.165 -0.083 8.059", "As 6.330 4.082 8.059", "As 6.164 0.083 8.059", "As 1.999 4.248 8.059", "In 2.082 2.082 9.529", "In 6.247 6.247 9.529", "Ga 2.082 6.247 9.529", "Ga 6.247 2.082 9.529", "As 4.247 1.999 11.000", "As 0.082 6.164 11.000", "As 4.081 6.330 11.000", "As -0.084 2.165 11.000", "In 0.000 0.000 12.470", "In 4.164 4.165 12.470", "Ga 4.164 0.000 12.470", "Ga -0.001 4.165 12.470", "As 2.165 -0.083 13.941", "As 6.330 4.082 13.941", "As 6.164 0.083 13.941", "As 1.999 4.248 13.941", "In 2.082 2.082 15.411", "In 6.247 6.247 15.411", "Ga 2.082 6.247 15.411", "Ga 6.247 2.082 15.411", "As 4.247 1.999 16.882", "As 0.082 6.164 16.882", "As 4.081 6.330 16.882", "As -0.084 2.165 16.882", "In -0.001 0.000 18.353", "In 4.164 4.165 18.353", "Ga 4.164 0.000 18.352", "Ga -0.001 4.165 18.352", "As 2.165 -0.083 19.823", "As 6.330 4.082 19.823", "As 6.164 0.083 19.823", "As 1.999 4.248 19.823", "In 2.082 2.083 21.294", "In 6.247 6.247 21.294", "Ga 2.082 6.247 21.293", "Ga 6.247 2.082 21.293", "As 4.248 2.000 22.764", "As 0.083 6.165 22.764", "As 4.081 6.330 22.764", "As -0.084 2.165 22.764", "In -0.001 0.000 24.235", "In 4.164 4.165 24.235", "Ga 4.164 0.000 24.233", "Ga -0.001 4.165 24.233", "As 2.166 -0.081 25.704", "As 6.331 4.083 25.704", "As 6.162 0.082 25.704", "As 1.997 4.246 25.704", "In 2.082 2.083 27.178", "In 6.247 6.247 27.178", "Ga 2.082 6.247 27.171", "Ga 6.247 2.082 27.170", "As 4.251 1.997 28.646", "As 0.086 6.162 28.646", "As 4.077 6.333 28.646", "As -0.088 2.168 28.646", "In -0.001 0.000 30.116", "In 4.164 4.165 30.116", "Al 4.164 0.000 30.113", "Al -0.001 4.165 30.113", "As 2.172 -0.088 31.584", "As 6.337 4.077 31.584", "As 6.156 0.088 31.584", "As 1.992 4.253 31.585", "In 2.082 2.082 33.056", "In 6.247 6.247 33.056", "Al 2.082 6.247 33.054", "Al 6.247 2.082 33.054", "As 4.254 1.994 34.525", "As 0.089 6.158 34.525", "As 4.074 6.337 34.525", "As -0.091 2.172 34.525", "In -0.001 0.000 35.995", "In 4.164 4.165 35.995", "Al 4.164 0.000 35.994", "Al -0.001 4.165 35.994", "As 2.171 -0.089 37.464", "As 6.336 4.076 37.464", "As 6.157 0.089 37.465", "As 1.992 4.254 37.465", "In 2.082 2.083 38.934", "In 6.247 6.247 38.934", "Al 2.082 6.248 38.934", "Al 6.247 2.083 38.934", "As 4.254 1.994 40.404", "As 0.089 6.158 40.404", "As 4.075 6.337 40.404", "As -0.090 2.172 40.404", "In -0.001 0.000 41.874", "In 4.164 4.165 41.874", "Al 4.164 0.000 41.874", "Al -0.001 4.165 41.874", "As 2.171 -0.089 43.344", "As 6.336 4.076 43.344", "As 6.157 0.090 43.344", "As 1.993 4.254 43.344", "In 2.082 2.083 44.813", "In 6.247 6.248 44.813", "Al 2.082 6.248 44.814", "Al 6.247 2.083 44.814", "As 4.253 1.993 46.283", "As 0.089 6.158 46.283", "As 4.075 6.337 46.283", "As -0.090 2.172 46.283", "In -0.001 0.000 47.753", "In 4.164 4.165 47.753", "Al 4.164 0.000 47.753", "Al -0.001 4.165 47.753", "As 2.171 -0.089 49.223", "As 6.336 4.076 49.223", "As 6.158 0.090 49.223", "As 1.993 4.255 49.223", "In 2.082 2.083 50.692", "In 6.247 6.248 50.692", "Al 2.082 6.248 50.693", "Al 6.247 2.083 50.693", "As 4.253 1.993 52.163", "As 0.088 6.158 52.163", "As 4.075 6.337 52.163", "As -0.090 2.172 52.163", "In -0.001 0.000 53.631", "In 4.164 4.165 53.631", "Al 4.164 0.000 53.634", "Al -0.001 4.165 53.634", "As 2.170 -0.090 55.103", "As 6.334 4.075 55.103", "As 6.159 0.090 55.103", "As 1.994 4.255 55.103", "In 2.082 2.083 56.571", "In 6.247 6.248 56.571", "Al 2.082 6.248 56.575", "Al 6.247 2.083 56.575", "As 4.250 1.996 58.042", "As 0.085 6.160 58.042", "As 4.079 6.334 58.042", "As -0.086 2.170 58.042"], "doped": ["In 0.000 0.000 0.708", "In 4.165 4.165 0.708", "Ga 4.165 0.000 0.715", "Ga 0.000 4.165 0.715", "As 2.164 -0.085 2.178", "As 6.329 4.080 2.178", "As 6.165 0.084 2.178", "As 2.000 4.249 2.178", "In 2.083 2.082 3.645", "In 6.247 6.247 3.645", "Ga 2.082 6.247 3.646", "Ga 6.247 2.082 3.646", "As 4.248 1.999 5.113", "As 0.083 6.164 5.113", "As 4.082 6.330 5.113", "As -0.083 2.165 5.113", "In 0.000 0.000 6.581", "In 4.165 4.165 6.581", "Ga 4.165 0.000 6.581", "Ga 0.000 4.165 6.581", "As 2.166 -0.083 8.049", "As 6.331 4.082 8.048", "As 6.164 0.083 8.049", "As 1.999 4.248 8.048", "In 2.083 2.083 9.517", "In 6.248 6.247 9.517", "Ga 2.083 6.247 9.517", "Ga 6.248 2.082 9.517", "As 4.249 1.999 10.985", "As 0.084 6.164 10.985", "As 4.082 6.330 10.985", "As -0.083 2.166 10.985", "In 0.001 0.000 12.452", "In 4.166 4.165 12.454", "Ga 4.165 0.000 12.452", "Ga 0.001 4.165 12.453", "As 2.166 -0.084 13.920", "As 6.332 4.081 13.922", "As 6.165 0.082 13.920", "As 2.000 4.247 13.922", "In 2.082 2.081 15.389", "In 6.248 6.247 15.389", "Ga 2.083 6.247 15.388", "Ga 6.248 2.081 15.388", "As 4.249 1.996 16.857", "As 0.084 6.164 16.859", "As 4.082 6.331 16.857", "As -0.083 2.164 16.859", "In 0.000 -0.001 18.328", "In 4.165 4.164 18.320", "Ga 4.165 -0.001 18.326", "Ga 0.000 4.164 18.324", "As 2.167 -0.085 19.798", "As 6.329 4.081 19.792", "As 6.163 0.082 19.798", "As 2.002 4.246 19.792", "In 2.085 2.084 21.262", "In 6.245 6.244 21.262", "Ga 2.085 6.243 21.261", "Ga 6.245 2.084 21.261", "As 4.248 2.000 22.738", "As 0.084 6.158 22.728", "As 4.081 6.329 22.738", "As -0.084 2.171 22.727", "In -0.001 0.000 24.179", "In 4.164 4.165 24.207", "Ga 4.164 -0.001 24.201", "Ga -0.001 4.164 24.200", "As 2.155 -0.076 25.662", "As 6.333 4.081 25.678", "As 6.173 0.078 25.662", "As 1.994 4.250 25.678", "In 2.077 2.080 27.140", "In 6.251 6.251 27.140", "Ga 2.065 6.261 27.128", "Ga 6.263 2.071 27.129", "As 4.261 1.965 28.590", "As 0.081 6.161 28.631", "As 4.066 6.371 28.587", "As -0.083 2.174 28.631", "In 0.001 0.003 30.090", "In 4.158 4.169 29.998", "Al 4.165 0.003 30.083", "Al -0.003 4.168 30.104", "As 2.174 -0.110 31.562", "As 6.306 4.084 31.570", "As 6.157 0.112 31.561", "As 2.014 4.245 31.575", "In 2.132 2.034 33.059", "In 6.203 6.295 33.055", "Al 2.083 6.245 33.056", "Al 6.249 2.084 33.056", "As 4.279 1.990 34.554", "As 0.087 6.183 34.541", "As 4.057 6.338 34.551", "As -0.080 2.145 34.541", "In 0.001 -0.001 36.116", "In 4.168 4.165 36.022", "Al 4.168 -0.002 36.030", "Al 0.005 4.164 36.004", "As 2.210 -0.102 37.527", "As 6.343 4.077 37.482", "As 6.123 0.093 37.529", "As 1.994 4.246 37.482", "In 2.089 2.084 38.975", "In 6.245 6.237 38.976", "Al 2.095 6.229 38.975", "Al 6.238 2.094 38.975", "As 4.255 2.002 40.447", "As 0.094 6.152 40.432", "As 4.079 6.321 40.447", "As -0.090 2.172 40.431", "In 0.002 -0.003 41.902", "In 4.166 4.161 41.931", "Al 4.167 -0.004 41.903", "Al 0.002 4.162 41.907", "As 2.173 -0.092 43.369", "As 6.345 4.072 43.381", "As 6.160 0.085 43.369", "As 1.987 4.251 43.381", "In 2.080 2.076 44.845", "In 6.250 6.246 44.845", "Al 2.081 6.247 44.844", "Al 6.250 2.076 44.843", "As 4.255 1.989 46.307", "As 0.091 6.158 46.313", "As 4.076 6.334 46.307", "As -0.090 2.166 46.313", "In 0.000 -0.003 47.784", "In 4.165 4.162 47.776", "Al 4.165 -0.003 47.777", "Al 0.000 4.162 47.778", "As 2.173 -0.091 49.245", "As 6.336 4.074 49.243", "As 6.156 0.087 49.246", "As 1.994 4.252 49.243", "In 2.083 2.081 50.713", "In 6.246 6.245 50.713", "Al 2.083 6.245 50.712", "Al 6.247 2.081 50.712", "As 4.254 1.992 52.179", "As 0.089 6.156 52.178", "As 4.075 6.335 52.180", "As -0.090 2.171 52.178", "In 0.000 -0.001 53.646", "In 4.165 4.164 53.647", "Al 4.164 -0.001 53.648", "Al 0.000 4.164 53.647", "As 2.170 -0.090 55.113", "As 6.335 4.074 55.114", "As 6.159 0.089 55.113", "As 1.994 4.254 55.114", "In 2.082 2.082 56.581", "In 6.247 6.247 56.581", "Al 2.082 6.247 56.583", "Al 6.247 2.082 56.583", "As 4.250 1.995 58.047", "As 0.086 6.160 58.047", "As 4.079 6.334 58.047", "As -0.086 2.169 58.047", "Cu -0.015 4.162 33.058"]}, "run_times": ["r²SCAN relaxation in our DFT code, 33 runs (160 to 161 atoms): 363 to 1,320 s each on 16 vCPUs (AMD EPYC).", "search of the dopant's sites with the learned potential PET-MAD (160 atoms): 313 s on 16 vCPUs (AMD EPYC).", "r²SCAN relaxation in our DFT code, 9 runs (161 to 321 atoms): 137 to 772 s each on 32 vCPUs (AMD EPYC).", "run in our DFT code that needed a larger machine (161 atoms): 527 s on 32 vCPUs (AMD EPYC).", "r²SCAN relaxation in our DFT code (161 atoms): 429 s on 60 vCPUs (Intel Xeon).", "r²SCAN single point in our DFT code, 13 runs (160 to 161 atoms): 251 to 487 s each on 32 vCPUs (AMD EPYC).", "HSE06 single point in our DFT code, 10 runs (160 to 161 atoms): 187 to 280 s each on 32 vCPUs (AMD EPYC).", "r²SCAN single point in our DFT code, 10 runs (160 to 161 atoms): 103 to 138 s each on 16 vCPUs (AMD EPYC).", "r²SCAN single point in our DFT code, 4 runs (320 to 321 atoms): 244 to 662 s each on 60 vCPUs (Intel Xeon).", "r²SCAN band edges of a bulk crystal in our DFT code, 4 runs (8 atoms): 7 to 19 s each on 16 vCPUs (AMD EPYC).", "HSE06 band edges of a bulk crystal in our DFT code, 2 runs (8 atoms): 29 to 33 s each on 16 vCPUs (AMD EPYC)."]}